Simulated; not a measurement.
{"compound": "C12H37B2N5Si2", "formula": "C12H37B2N5Si2", "g_per_mol": 329.3, "smiles": "CN(C)B(N[Si](C)(C)C)N(B(N(C)C)N(C)C)[Si](C)(C)C", "crystal": "The start is a measured structure (at 293 K, Jäschke and Jansen, 2002, Zeitschrift f\\\"ur Kristallographie - New Crystal Structures 217 95; COD 8100564). As it's used here, it's in P2_1/c and is made of molecules, with 4 C12H37B2N5Si2 in a primitive cell.", "method": "Plane-wave PAW DFT in VASP 6.6.1, at 520 eV, without spin–orbit coupling. rev-vdW-DF2 relaxed the crystal, with its cell and in its starting symmetry unless a mode at Γ proved clearly unstable, and the free molecule. r²SCAN-D4, r²SCAN+rVV10 and, in all but the dearest crystals, PBE0-D4 are single points on those structures. The compound is taken to stay this crystal and to evaporate whole: melting, other crystal forms, the loss of a ligand and decomposition weren't calculated, so a value doesn't show that it can be sublimed. Each molecule is in a cube that keeps it over 9 Å from its images, with a dipole correction. The crystal's k-mesh is 2×2×1 for its energies, in a primitive cell of 11.4×11.7×15.5 Å, and repeats over at least 10.5 Å for its relaxation. PBE0's exact exchange is cut off at 7 Å in both phases. No larger or smaller molecule was tried in the vapour. Every method shares rev-vdW-DF2's harmonic vibrations. The crystal has no thermal expansion or disorder, which overstates the entropy of sublimation and the pressure. The gas is ideal, with one conformer and any mirror image. Above its melting point the real pressure is the liquid's, which is lower. The vibrations come from finite differences, of 0.007 Å in the gas and 0.007 Å in the crystal, in a cell of 232 atoms at one k-point, with Phonopy and no dipole–dipole correction. Imaginary modes count as real, and none as under 8 cm⁻¹. By our own approximation, each group that can turn has a weak further spring, so that its entropy tends to a free rotor's and doesn't grow without limit.", "known_errors": ["In a check against measurements, rev-vdW-DF2 met our marks for enthalpies and temperatures, but missed our mark for changes between like compounds. They're mostly halides, carbonyls, cyclopentadienyls and β-diketonates, with no amide or alkoxide. Some vibrations, single points and gases' shapes were redone after its first scores.", "On 69 measured crystals the enthalpy's mean error was 13% in rev-vdW-DF2, 13% in r²SCAN-D4, 19% in r²SCAN+rVV10 and 11% in PBE0-D4, with biases of +8%, +3%, +17% and +3%. Part of that is the measurements', as two of one compound differ by 13% on average, in the 39 that have several. In rev-vdW-DF2 the change between 92 like pairs was off by 14 kJ/mol (81% of its mean size), with the right sign in 40 of the 53 changes of 10 kJ/mol or more.", "On 29, the kelvins at which a measured pressure is reached were off by 8%, 12%, 8% and 12%, in that order of methods, and the pressures by a mean 1.0, 1.6, 1.0 and 1.7 powers of ten. For the 16 metal-organics, hypothetical packings included, log10 of the calculated pressure over the measured one averaged +1.2, +1.9, +0.1 and +2.4, and 9 M(acac)3's entropies of sublimation were 12 to 20% too high, which r²SCAN+rVV10's high enthalpies offset.", "Hypothetical packings were off by 24% in 25 enthalpies and 15% in 6 temperatures, in rev-vdW-DF2. The worst temperature, ZrBr4's, was off by -44%.", "A second DFT program, our DFT code, repeated 44 early crystals' static energies on the same structures. It differed by a mean 1.5% in r²SCAN+rVV10, but was always lower in rev-vdW-DF2: by 4 to 7% for compounds with carbon, and by up to 18% for halides.", "In small crystals, 680 eV (six tested) or finer grids (five) moved the static energies by 0.6% at most. Another 3 Å on the least vacuum and the mesh's least repeat (eleven) moved them by up to 0.3%, or 2% in SbI3. A larger cell for the vibrations moved six crystals' entropies by up to 1.6%, and their lowest optical modes by up to 7%, but in 39 whose first cell had forces of over 0.04 eV/Å it moved the entropy by up to 6%, and in 17 of those a low mode by 10 to 58%. ", "For a random 30 early molecules of over 35 atoms, a longer search of the gas's shapes, from another seed, gained at most 0.6 kJ/mol (0.3% of the static energy). "], "spin": {"net_unpaired_electrons": "0", "about": "No other spin of the crystal's own molecule was calculated."}, "sublimation": [{"change": "C12H37B2N5Si2, crystal → C12H37B2N5Si2, gas", "static_energy_kJ_per_mol": {"rev-vdW-DF2": 119.6, "r²SCAN-D4": 105.0, "r²SCAN+rVV10": 121.3, "PBE0-D4": 97.9, "range": "23.4 kJ/mol, 21% of their mean size"}, "enthalpy_at_298_K_kJ_per_mol": {"rev-vdW-DF2": 115.7, "r²SCAN-D4": 101.1, "r²SCAN+rVV10": 117.5, "PBE0-D4": 94.1, "range": "23.4 kJ/mol, 22% of their mean size"}, "entropy_at_298_K_and_1_bar_J_per_mol_K": 242, "zero_point_change_kJ_per_mol": -3.2}], "vapour_pressure_over_the_crystal": {"°C": [25, 75, 125, 175], "log10_Pa": {"r²SCAN-D4": [-0.1, 2.5, 4.4, 5.8], "r²SCAN+rVV10": [-2.9, 0.0, 2.2, 3.9], "PBE0-D4": [1.2, 3.5, 5.3, 6.6]}, "K_at_which_it_is_133_Pa_(1_Torr)": {"rev-vdW-DF2": 390, "r²SCAN-D4": 340, "r²SCAN+rVV10": 396, "PBE0-D4": 316, "range": "80 K, 22% of their mean size"}}, "parts_of_the_first_static_energy_kJ_per_mol": {"parting_the_rigid_molecules_in_rev-vdW-DF2": 124.8, "their_relaxing_in_the_gas_in_rev-vdW-DF2": -5.2, "the_D4_term_of_r²SCAN-D4": 75.6, "the_D4_term_of_PBE0-D4": 118.0}, "in_rev-vdW-DF2": {"mean_bonds_Å": {"measured": {"B–N": 1.442, "Si–N": 1.735, "Si–C": 1.859}, "relaxed_crystal": {"B–N": 1.453, "Si–N": 1.757, "Si–C": 1.885}, "gas": {"B–N": 1.453, "Si–N": 1.757, "Si–C": 1.885}}, "crystal": {"density_g_per_cm3": 1.079, "short_contacts_between_molecules_Å": {"H···H": 2.23, "C···H": 2.84, "N···H": 2.75}, "lowest_optical_modes_at_Γ_cm-1": "26 30 34 37 38 39 41 45 46 47 47 47", "space_group": "P2_1/c", "hall_symbol": "-P 2ybc", "cell_Å_and_degrees": [15.468, 11.67, 11.427, 90.0, 100.575, 90.0], "fractional_sites": "Si 0.6885 0.7980 0.6442; Si 0.8942 0.5167 0.7097; N 0.7009 0.2947 0.6268; N 0.8154 0.2746 0.8096; N 0.6342 0.5272 0.7399; N 0.7162 0.6550 0.6238; N 0.7859 0.4693 0.7103; C 0.6651 0.3514 0.5153; C 0.6482 0.1965 0.6480; C 0.8339 0.1542 0.7949; C 0.8538 0.3172 0.9270; C 0.5479 0.5697 0.6857; C 0.6293 0.4445 0.8331; C 0.7712 0.8875 0.5826; C 0.5759 0.8422 0.5639; C 0.6945 0.8273 0.8071; C 0.9049 0.5944 0.5669; C 0.9337 0.6135 0.8403; C 0.9715 0.3917 0.7133; B 0.7676 0.3456 0.7164; B 0.7121 0.5506 0.6919; H 0.7574 0.6484 0.5640; H 0.5989 0.3878 0.5164; H 0.7084 0.4216 0.4980; H 0.6584 0.2901 0.4402; H 0.6522 0.1256 0.5848; H 0.5779 0.2212 0.6363; H 0.6684 0.1642 0.7391; H 0.8002 0.0972 0.8502; H 0.9054 0.1382 0.8216; H 0.8143 0.1287 0.7013; H 0.9259 0.3027 0.9478; H 0.8251 0.2734 0.9972; H 0.8418 0.4097 0.9330; H 0.5201 0.6300 0.7442; H 0.5007 0.4974 0.6663; H 0.5512 0.6130 0.6014; H 0.5943 0.3653 0.7976; H 0.5928 0.4808 0.8990; H 0.6953 0.4211 0.8801; H 0.7566 0.9794 0.5901; H 0.7692 0.8693 0.4874; H 0.8388 0.8724 0.6307; H 0.5677 0.9355 0.5740; H 0.5224 0.7998 0.5988; H 0.5671 0.8236 0.4678; H 0.6506 0.7697 0.8456; H 0.6749 0.9162 0.8223; H 0.7620 0.8141 0.8566; H 0.9733 0.5872 0.5526; H 0.8894 0.6866 0.5673; H 0.8631 0.5548 0.4886; H 0.0017 0.6415 0.8404; H 0.9326 0.5692 0.9253; H 0.8927 0.6911 0.8376; H 0.9808 0.3415 0.7961; H 0.0365 0.4247 0.7022; H 0.9490 0.3328 0.6385"}, "gas": {"C12H37B2N5Si2": {"search": "The learned potential OrbMol-v2 relaxed 40 shaken starts, with any groups turned, and no other isomer tried. DFT relaxed the shape that it has in the crystal's start, and the potential's lowest. They ended within 0.3 kJ/mol.", "dipole_D": 0.83, "symmetry_within_0.3_Å": {"symmetry_number": 1, "is_chiral": true}, "lowest_modes_cm-1": "24 41 49 55 60 67 92 98 110 119 129 134", "structure_Å": "Si 1.763 1.921 -2.147; Si -1.824 1.049 0.403; N -1.881 -2.210 1.231; N 0.230 -1.585 2.402; N 1.546 -1.120 -0.564; N 1.160 1.334 -0.612; N -0.563 -0.182 0.470; C -2.587 -2.395 -0.021; C -2.494 -2.937 2.326; C 0.544 -2.901 2.927; C 1.175 -0.577 2.850; C 2.983 -1.009 -0.730; C 1.090 -2.488 -0.708; C 0.895 3.561 -2.474; C 3.616 2.269 -2.156; C 1.344 0.686 -3.499; C -3.233 0.603 1.571; C -1.233 2.745 1.016; C -2.481 1.255 -1.349; B -0.742 -1.338 1.372; B 0.711 0.004 -0.230; H 0.777 2.081 -0.035; H -3.653 -2.097 0.058; H -2.121 -1.797 -0.814; H -2.574 -3.460 -0.331; H -2.416 -4.037 2.207; H -3.573 -2.693 2.386; H -2.033 -2.655 3.281; H 0.348 -2.982 4.015; H 1.618 -3.125 2.774; H -0.036 -3.674 2.409; H 2.201 -0.786 2.484; H 1.216 -0.547 3.955; H 0.876 0.415 2.488; H 3.308 -1.219 -1.770; H 3.499 -1.742 -0.079; H 3.321 -0.005 -0.450; H -0.004 -2.545 -0.663; H 1.506 -3.149 0.078; H 1.410 -2.899 -1.686; H -0.197 3.440 -2.540; H 1.242 4.009 -3.419; H 1.105 4.290 -1.673; H 3.899 2.794 -3.084; H 4.222 1.354 -2.096; H 3.896 2.916 -1.309; H 1.820 -0.291 -3.324; H 1.685 1.056 -4.480; H 0.256 0.521 -3.559; H -2.864 0.436 2.597; H -3.794 -0.291 1.267; H -3.941 1.448 1.608; H -2.110 3.321 1.356; H -0.741 3.355 0.241; H -0.550 2.660 1.878; H -3.004 0.348 -1.693; H -1.660 1.458 -2.053; H -3.192 2.096 -1.409"}}}, "run_times": ["r²SCAN single point on a molecule, to choose its spin, in VASP (58 atoms): 58 s on 16 vCPUs (Intel Xeon).", "rev-vdW-DF2 relaxation of a crystal and its cell in VASP (232 atoms): 611 s on 32 vCPUs (Intel Xeon).", "rev-vdW-DF2 force constants of a crystal by finite differences in VASP, 7 runs (232 atoms): 2,094 to 3,357 s each on 32 vCPUs (AMD EPYC, Intel Xeon).", "phonons and free energies from the force constants, in Phonopy (232 atoms): 12 s on 4 vCPUs (Intel Xeon).", "single points on a crystal, up to r²SCAN+rVV10, in VASP (232 atoms): 461 s on 32 vCPUs (AMD EPYC).", "single points on a crystal, up to PBE0, in VASP (232 atoms): 2,248 s on 32 vCPUs (AMD EPYC).", "rev-vdW-DF2 single point on a molecule in its crystal's shape, in VASP (58 atoms): 158 s on 16 vCPUs (Intel Xeon).", "a search of a molecule's shapes, with the learned potential OrbMol-v2 (58 atoms): 130 s on 8 vCPUs (Intel Xeon).", "rev-vdW-DF2 relaxation of a molecule in VASP, 2 runs (58 atoms): 579 to 708 s each on 16 vCPUs (AMD EPYC).", "rev-vdW-DF2 force constants of a molecule by finite differences in VASP, 11 runs (58 atoms): 1,755 to 2,867 s each on 16 vCPUs (AMD EPYC, Intel Xeon).", "single points on a molecule, up to r²SCAN+rVV10, in VASP (58 atoms): 441 s on 16 vCPUs (Intel Xeon).", "single points on a molecule, up to PBE0, in VASP (58 atoms): 487 s on 16 vCPUs (Intel Xeon)."]}